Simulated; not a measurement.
{"material": "amorphous Al₅₁B₄₉ oxide", "nominal_atomic_percent": {"Al": 20.4, "B": 19.6, "O": 60.0}, "how_its_cells_were_made": "The learned potential PET-MAD-S 1.6 cooled 6 melts of about 100 atoms (starting temperature 3200 to 3500 K) at 88 to 96 K/ps, with its pressure corrected to DFT's, to 45% of their starting temperature, and then to 300 K in a few ps. VASP, in r²SCAN+rVV10 without spin, then relaxed each glass's atoms and volume at 0 K. Springs kept the hot anions from pairing. So fast a quench leaves more disorder than a real glass has, and the composition may really crystallise or unmix.", "cell": "Number 3 of 6. One cell's values scatter about the glass's.", "atoms_in_the_cell": {"Al": 20, "B": 20, "O": 60}, "structure": {"method": "A learned potential's quench, last relaxed in r²SCAN+rVV10 by our DFT code.", "cubic_cell_side_angstrom": 10.398, "positions_angstrom": {"Al": [[0.43, 9.08, 8.91], [4.98, 9.14, 1.79], [8.01, 2.47, 6.45], [9.27, 7.08, 0.26], [6.22, 6.81, 3.84], [4.98, 3.7, 7.27], [10.11, 1.6, 7.99], [7.61, 4.35, 1.93], [0.56, 8.35, 4.32], [3.7, 1.35, 2.91], [1.9, 7.64, 1.47], [10.01, 5.79, 2.46], [9.74, 0.54, 4.76], [5.33, 0.14, 9.32], [6.98, 4.57, 5.03], [3.2, 9.58, 7.36], [6.32, 1.42, 1.2], [4.81, 5.3, 10.07], [2.09, 3.53, 4.08], [5.22, 9.68, 4.82]], "B": [[4.13, 5.05, 5.4], [7.04, 8.09, 8.67], [6.62, 7.42, 6.25], [10.34, 3.73, 3.51], [8.94, 4.26, 7.68], [8.7, 8.09, 3.98], [1.53, 10.11, 3.01], [5.78, 1.04, 6.73], [2.38, 2.25, 7.53], [10.38, 6.39, 8.15], [7.86, 9.37, 1.04], [7.79, 2.09, 3.57], [1.74, 7.64, 6.78], [3.85, 3.34, 1.62], [3.86, 6.8, 3.35], [2.95, 9.01, 10.17], [3.82, 6.52, 7.72], [6.34, 3.25, 9.77], [3.0, 0.79, 5.55], [6.58, 7.28, 0.47]], "O": [[3.17, 1.73, 4.61], [5.13, 0.1, 0.66], [9.19, 4.05, 2.85], [8.17, 4.33, 6.52], [1.43, 8.96, 7.44], [7.42, 7.2, 9.74], [1.22, 8.79, 2.68], [1.61, 8.71, 10.21], [3.97, 6.42, 9.05], [3.57, 9.67, 9.16], [7.65, 0.26, 1.19], [6.93, 6.34, 5.46], [3.53, 2.88, 7.68], [2.86, 3.11, 2.56], [5.32, 4.1, 5.53], [9.33, 9.08, 4.76], [9.35, 1.27, 6.33], [8.58, 1.03, 3.62], [6.64, 8.47, 1.18], [0.85, 4.78, 3.38], [6.79, 5.18, 3.32], [6.51, 9.27, 8.94], [4.89, 10.32, 3.19], [3.28, 7.67, 7.15], [9.01, 8.71, 0.82], [0.44, 2.68, 4.21], [9.62, 5.25, 8.28], [6.99, 3.89, 0.35], [4.77, 2.29, 1.78], [1.07, 6.49, 7.38], [2.92, 4.44, 5.23], [7.24, 7.5, 7.46], [5.74, 8.28, 5.7], [7.44, 8.08, 3.6], [2.34, 0.44, 2.28], [0.48, 6.64, 1.13], [5.69, 6.36, 0.75], [1.17, 2.54, 8.01], [4.46, 6.09, 4.4], [2.75, 6.63, 2.68], [9.68, 7.11, 3.68], [8.89, 2.94, 8.14], [8.55, 5.85, 1.33], [2.42, 0.97, 6.79], [3.89, 4.29, 0.71], [7.16, 2.53, 2.43], [3.55, 9.9, 5.53], [3.53, 8.47, 0.91], [6.16, 0.57, 5.54], [9.98, 7.45, 8.99], [4.9, 0.41, 7.58], [6.33, 2.27, 7.12], [10.05, 0.17, 8.89], [0.98, 10.36, 4.27], [1.62, 7.66, 5.4], [7.61, 2.87, 4.73], [4.87, 7.76, 3.03], [4.27, 5.51, 6.91], [6.18, 1.89, 9.78], [5.65, 4.14, 8.89]]}}, "density": {"method": "The volume that VASP's r²SCAN+rVV10 gave after the learned potential's quench.", "known_error": "It was 4% from the measured density (root mean square) in 45 oxide glasses and dense films.", "g_per_cm3": 2.53}, "thermal_conductivity": {"method": "Calculated by the harmonic theory of Allen and Feldman, in r²SCAN+rVV10 without spin, by our plane-wave PAW DFT code. That relaxed the cell's atoms again at its volume, to 0.003 eV/Å, and found its force constants by perturbation theory, at 500 eV and Γ. They were interpolated to 4×4×4 wavevectors, with the long-ranged forces of the Born charges. A mode's diffusivity sums its couplings to the others by the heat flux, and we gave that sum's delta function a Gaussian's standard deviation of 1.8 meV, which is four spacings of the lower half of the modes. The modes have Bose–Einstein statistics, and the structure is frozen at every temperature. Anharmonicity, the long free paths of sound waves, any electrons' heat and a film's interfaces are left out.", "known_error": "It usually reads low, and it failed its check on films. For about 55 bulk oxide glasses at room temperature, it gave a median 0.8 of the measured value, and 0.65 to 1.1 for eight in ten. About a quarter of those were measured as diffusivities, which we multiplied by our own heat capacities. For 19 oxide and nitride films the median was 0.8 too, but that range was 0.5 to 1.6, and it predicted the changes between one laboratory's films no better than assuming none. In–Zn and In–Ga–Zn oxides read 0.45 to 0.75, and no oxide of Hf or Zr could be checked. Other temperatures are nearly unchecked, and the cold values can be much lower still, as Si₃N₄'s was at 100 K.", "at_300_k_w_per_m_k": 0.93, "along_x_y_and_z_at_300_k_w_per_m_k": [0.806, 1.01, 0.97], "by_temperature_w_per_m_k": {"100 K": 0.398, "150 K": 0.593, "200 K": 0.74, "250 K": 0.849, "300 K": 0.93, "400 K": 1.04, "500 K": 1.11, "600 K": 1.15}}, "dielectric_response": {"method": "Perturbation theory in r²SCAN+rVV10 by our DFT code, on a shifted 2×2×2 mesh, with the ions' part from the harmonic modes at Γ. One soft mode can dominate that part in a cell.", "known_error": "These weren't themselves checked against measurements. In 356 oxide cells both constants were a median 2% above those of a method in VASP, whose static constant erred by about 25% against measured oxides. That one was 1.6 to 1.8 times too high for five of nine films with much La or Zr, and only 0.4 to 0.6 of the four highest measured constants, those of Nb₂O₅, SrTa₂O₆, LaLuO₃ and a bismuth borate.", "electronic_dielectric_constant": 2.47, "static_dielectric_constant": 6.13, "mean_born_charges_e": {"Al": 2.83, "B": 2.17, "O": -1.67}}, "run_times": ["r²SCAN+rVV10 relaxation, perturbation theory with a field and Allen–Feldman sums in our DFT code (100 atoms): 345 s on 16 vCPUs (AMD EPYC)."]}